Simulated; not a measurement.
{"formula": "La2Ir5Ge3", "space_group": "Ibam", "property": "plasma frequency and Fermi velocity", "method": {"name": "r²SCAN", "program": "The DFT code and BoltzTraP2 26.3.1", "known_error": "In our tests on 28 metals, its plasma frequencies missed the measured ones by 13% in the median and were mostly too high, most of all in the magnets Fe and FeSn, at 1.7 and 2.6 times the measured."}, "notes": ["BoltzTraP2 interpolated the bands from 1719 irreducible k-points. The sums over the Fermi surface are at 300 K, without spin–orbit coupling. The plasma frequency is Drude's, unscreened. All electrons are taken to have one mean free path λ, which isn't calculated. Correlations that make electrons heavier are left out."], "values": {"plasma_frequency_eV": 2.21, "rms_fermi_velocity_1e5_m_per_s": 2.58, "resistivity_times_mean_free_path_1e-16_ohm_m2": 28.3, "lowest_plasma_frequency_eV": 1.8, "highest_plasma_frequency_eV": 2.65, "resistivity_times_mean_free_path_along_best_axis_1e-16_ohm_m2": 19.5, "resistivity_times_mean_free_path_along_worst_axis_1e-16_ohm_m2": 39.6}, "structure": {"cell": {"a": 9.902, "b": 12.89, "c": 5.877}, "sites": [["La", "8j", 0.2341, 0.3647, 0], ["Ir", "4a", 0, 0, 0.25], ["Ir", "8g", 0, 0.2207, 0.25], ["Ir", "8j", 0.1135, 0.6279, 0], ["Ge", "4b", 0.5, 0, 0.25], ["Ge", "8j", 0.1415, 0.1086, 0]], "relaxed_in": "r²SCAN", "starting_structure": "a calculated one from the Alexandria database"}, "ground_state": {"method": "r²SCAN", "program": "dft", "energy_above_hull_meV_per_atom": 51, "magnetic_order": "none"}, "notes_on_the_results": {"notes": ["The plasma frequency is 2.65 eV along c, 2.09 along b and 1.80 along a, with a root mean square of 2.21. On their own k-mesh, these sums have 0.53 states per eV and atom at the Fermi level.", "The resistivity times λ is 19.5 × 10⁻¹⁶ Ω m² along c, 33.9 along b and 39.6 along a, with a harmonic mean of 28.3."]}, "run_times": {"this_property": ["r²SCAN single point with band energies, 11 runs (20 atoms, 135 k-points): from 22 s (bands at 38 k-points) to 2.2 min (bands at 698 k-points) on 16 vCPUs, summing to 15 min.", "BoltzTraP2, band interpolation and Boltzmann transport, 5 runs (20 atoms, 10 bands): from 3 s (38 irreducible k-points) to 17 s (1,719 irreducible k-points) on 4 vCPUs (AMD EPYC), summing to 33 s.", "Together these used 4.2 vCPU-hours."]}}